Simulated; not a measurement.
{"formula": "Pd2NiSn", "space_group": "P4/mmm", "property": "relaxed structure and formation energy", "method": {"name": "r²SCAN", "program": "dft", "known_error": "On alloys and other crystals with few anions or none in our tests, it missed measured formation enthalpies by 0.05 eV per atom and volumes by 1.5% on average. Its competing phases and elements may have used any of our builds. Put on one zero, their energies agreed within 0.13 meV per atom in nine of ten, but about one magnetic run in fifty ended in another state."}, "notes": ["A learned potential took the relaxation's first steps, and DFT finished it. No distortion of lower symmetry was looked for, except any that an order of spins or orbitals brings, so the crystal may be unstable against one.", "The values with spin–orbit coupling rest on a further run, with no atom moved. All the others leave it out.", "The hull is built from a list of measured and predicted phases of these elements, in the same method. Most of those were relaxed by a learned potential and then loosely by DFT, which in a few left the potential's cell as it was.", "In our tests the cohesive energies of 22 transition metals missed by 0.4 eV per atom on average, and a compound carries its elements' errors in proportion.", "The states at the Fermi level are averaged over about 0.1 eV.", "The formation energy is relative to fcc Pd (ferromagnetic in r²SCAN, unlike the real metal; the moments lower that metal by about 10 meV per Pd atom), ferromagnetic fcc Ni and grey Sn.", "r²SCAN puts grey tin, the reference for Sn, about 0.1 eV per atom too far below white tin, the metal (against the real difference in Mehl et al., arXiv:2010.07168). So a metal's formation energy can be about 0.1 eV too high for each Sn atom, as our fit to measured intermetallics also finds, with a wide scatter. That changes its energy above the hull only where elemental Sn is a competing phase."], "caution": "Some of these results are doubtful; see the notes after them.", "values": {"formation_energy_eV_per_atom": -0.33, "energy_above_hull_meV_per_atom": 66, "cohesive_energy_eV_per_atom": 4.36, "band_gap_eV": 0.0, "states_at_fermi_level_per_eV_per_atom": 0.3, "unenhanced_sommerfeld_coefficient_mJ_per_K2_per_mol_of_atoms": 0.71, "density_g_per_cm3": 10.84, "volume_Å3_per_atom": 14.95, "magnetic_order": "none", "formation_energy_with_spin_orbit_eV_per_atom": -0.326, "band_gap_with_spin_orbit_eV": 0.0, "states_at_fermi_level_with_spin_orbit_per_eV_per_atom": 0.34, "dimensions_of_bonding": 3, "is_polar": false, "nearest_neighbours_Å": {"Pd–Ni": 2.76, "Pd–Sn": 2.76}, "neighbours": {"Pd": "4 Ni at 2.76 Å, 4 Sn at 2.76 Å and 4 Pd at 2.77 Å [cuboctahedron]", "Ni": "8 Pd at 2.76 Å and 4 Sn at 2.77 Å [cuboctahedron]", "Sn": "8 Pd at 2.76 Å and 4 Ni at 2.77 Å [cuboctahedron]"}, "shortest_distances_of_other_pairs_Å": {"Ni–Ni": 3.9, "Sn–Sn": 3.9}, "lowest_mixture_of_other_formulas": [{"formula": "Pd2Sn", "space_group": "Pnma", "share_of_atoms": 0.75, "formation_energy_eV_per_atom": -0.528, "structure_is_from": "the Materials Project"}, {"formula": "Ni", "share_of_atoms": 0.25}], "energy_above_that_mixture_meV_per_atom": 66}, "structure": {"cell": {"a": 3.915, "c": 3.9}, "sites": [["Pd", "2e", 0, 0.5, 0.5], ["Ni", "1a", 0, 0, 0], ["Sn", "1c", 0.5, 0.5, 0]], "relaxed_in": "r²SCAN", "before_relaxation": {"source": "a calculated one from the Open Quantum Materials Database", "space_group": "Fmmm", "cell": {"a": 7.87, "b": 7.915, "c": 7.924}, "sites": [["Pd", "8f", 0.25, 0.25, 0.25], ["Pd", "8g", 0.2414, 0, 0], ["Ni", "8i", 0, 0, 0.2545], ["Sn", "8h", 0, 0.2559, 0]]}}, "notes_on_the_results": {"notes": ["The crystal's relaxation began in space group Fmmm with 8 atoms in the primitive cell, and ended within 0.03 Å of the higher symmetry of space group P4/mmm.", "Learned potentials relaxed some other structures of this formula and put them higher, and DFT didn't calculate them, so one may still be lower.", "No lower state came from starting with parallel or opposed spins."]}, "run_times": {"relaxation_and_ground_state": ["The learned potential PET-OMat, first guess at the structure, which DFT may not use (8 atoms): 12 s on 4 vCPUs (AMD EPYC).", "r²SCAN single point, 22 runs: from 6 s (4 atoms, 588 k-points, light settings) to 67 s (8 atoms, 300 k-points, spin-polarised, light settings) on 4 vCPUs (AMD EPYC), summing to 6.3 min.", "r²SCAN single point, 2 runs (16 atoms, 192 k-points, spin-polarised, light settings): 16 s each on 16 vCPUs (AMD EPYC).", "r²SCAN relaxation, 2 runs: 11 s (4 atoms, 3,528 k-points, 4 steps) and 14 s (8 atoms, 7×7×7 k-mesh, 7 steps) on 16 vCPUs (AMD EPYC).", "r²SCAN relaxation (4 atoms, 588 k-points, 2 steps): 9 s on 4 vCPUs (AMD EPYC).", "r²SCAN single point with band energies, 2 runs (4 atoms, 686 k-points): 7 s (bands at 28 k-points) and 12 s (bands at 326 k-points) on 4 vCPUs (AMD EPYC).", "r²SCAN single point with band energies (4 atoms, 686 k-points, bands at 1,012 k-points): 9 s on 16 vCPUs (AMD EPYC).", "r²SCAN single point with density of states (4 atoms, 2,304 k-points): 21 s on 4 vCPUs (AMD EPYC).", "r²SCAN+SOC single point with density of states (4 atoms, 2,304 k-points): 17 s on 16 vCPUs (AMD EPYC).", "Together these used 51 vCPU-minutes."]}}